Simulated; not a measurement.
{"material": "amorphous SiO₂/largely crystalline HfO₂ with an oxide layer of 50% Gd and 50% P", "family": "dipole layers between amorphous silica and largely crystalline hafnia", "design": {"dopant": "P", "codopant": "Gd", "share": 50}, "added_cations_1e14_per_cm2": {"Gd": 3.63, "P": 3.63}, "method": "Learned potentials made this structure. NEP89 quenched the two films, and PET-MAD relaxed them, and then, with every mass set to 25 u, melted the middle of the stack at 5000 K, held it at 3200 K for 4.5 ps, cooled it to 1400 K in 9 ps and then to 100 K, and relaxed it. r²SCAN in VASP at 420 eV (PAW, Γ point, dipole correction) then relaxed it for up to 12 steps, towards 0.12 eV/Å. Atoms tagged 0 stayed where the potentials put them, and those tagged 2 moved as one body. A threshold shift is the vacuum step of a blank, which is the same stack with a layer of HfO₂, less this stack's. The learned potential is poor for open 4f shells, so it melted Y in place of Gd, and only the DFT relaxation tells the two apart. There Gd is trivalent, with its 4f electrons held in the core, so their levels are left out of the gap. In trials with P alone, no chain of bonds joined the silica to the hafnia in 3 of 16 cells. The shift of such a cell is that of two separate faces with the oxide between them, and not of a bonded gate stack. Our DFT code has no PAW file of Eu, Gd or Yb with 4f in the core, so VASP calculated these cells. The undoped ones are our DFT code's.", "check_against_measurements": "This method missed its check: for six elements, differences between mean shifts were 0.32 V off, where 0.25 was allowed and predicting no change gives 0.44. That supports a large change's direction, and not its size. The other quantities are unchecked. Measured with Gd alone, in other stacks: about −0.35 V from a cap of unknown dose, though +0.11 V without the gate's silicon overlayer (Caraveo-Frescas et al., Applied Physics Letters, 2012). No measured shift was compared for P.", "limits": "There is no silicon channel, gate metal or fixed charge, and the layer was put at the interface by hand. The potentials have no explicit long-range electrostatics. PET-MAD's energies favour large dipoles more than r²SCAN's do, so it probably exaggerates differences between layers. The slab's free faces can set its gap. The melt's height is fixed by an assumed volume for each oxide, which the added thickness mostly repeats.", "note": "This is one small glass. Its step scatters from glass to glass by 0.6 to 1.2 V, depending on the layer, so only the mean of many is a prediction. A state's shares are of its weight inside VASP's PAW spheres, and another division would give other shares.", "zero_of_the_shifts": "The blank only adds HfO₂ to HfO₂, which should shift nothing, yet its vacuum step lies 0.26 ± 0.05 V from that of the stack with no layer, for an unknown cause. So the zero of these shifts is unsure by about that much, and those from the blank were mostly more negative than the measured ones.", "threshold_shift_of_all_cells_V": {"mean": -0.364, "standard_error": 0.089, "cells": 127, "mean_from_the_stack_with_no_layer": -0.092}, "r2SCAN": {"vacuum_step_hafnia_less_silica_eV": -1.478, "slab_gap_eV": 3.745, "highest_filled_state_shares": {"O": 0.9, "Si": 0.0, "Hf": 0.08, "Gd": 0.02, "P": 0.0}, "lowest_empty_state_shares": {"O": 0.14, "Si": 0.0, "Hf": 0.86, "Gd": 0.0, "P": 0.0}, "threshold_shift_V": -0.162, "largest_force_left_eV_per_angstrom": 0.474, "dopants": {"Gd": {"effective_coordination_number": 4.63, "oxygen_bond_angstrom": 2.204, "share_of_its_oxygens_on_Si": 0.18, "share_of_its_oxygens_on_Hf": 0.47}, "P": {"effective_coordination_number": 3.93, "oxygen_bond_angstrom": 1.53, "share_of_its_oxygens_on_Si": 0.07, "share_of_its_oxygens_on_Hf": 0.53}}, "Si_O_Si_bridges": 46, "oxygens_on_one_Si": 4, "O_O_bonds": 0}, "HSE06_on_that_structure": {"slab_gap_eV": 4.836}, "structure_from_the_learned_potentials": {"cell_angstrom": [10.5, 10.5, 30.0], "elements": "O O Si O Si O Si O O O O Si O Si O O Si O O O O O O Si O O O O Si O O O Si Si Si O O Si O O Si O Si O O Si Si O O Si O Si Si O Si Si O O O O O O O O O O O Si O O Si Si O O Hf Hf O O O Hf Hf O O O O Hf Hf O Hf O Hf Hf O O O O O O O Hf Hf O O O O O O O O O Hf Hf O O O Hf Hf O O Hf O Hf O O O O Hf O Hf Hf O Hf Hf O O O O O Hf O Hf O O O O O O O O O Gd O O O P Gd Gd O P O O O O P P Gd O O", "tags": "000011001110110101010000001100001000010110110011101011110100011001001010111221221112122122212111212211112111122112121222212221112221122212121221111111111111111111111111", "positions_angstrom": [[2.664, 7.051, 7.55], [5.564, 3.476, 8.022], [6.219, 0.589, 7.052], [2.446, 10.055, 8.962], [4.155, 4.156, 11.779], [8.092, 10.013, 10.326], [6.163, 3.412, 6.521], [1.375, 8.033, 5.517], [6.735, 9.228, 14.283], [6.674, 6.679, 10.192], [9.818, 8.348, 11.77], [8.824, 4.387, 7.339], [4.754, 5.625, 11.852], [6.369, 2.109, 12.365], [7.292, 1.156, 8.164], [0.55, 5.704, 11.46], [5.41, 6.345, 6.028], [4.131, 7.153, 9.891], [6.736, 7.254, 5.718], [0.184, 10.198, 10.15], [0.376, 8.959, 7.769], [8.032, 5.595, 8.019], [9.531, 3.603, 8.58], [0.558, 3.048, 8.602], [3.46, 4.846, 8.6], [6.916, 9.828, 6.317], [5.15, 3.247, 12.73], [6.346, 1.407, 10.876], [0.179, 8.973, 6.171], [4.008, 6.889, 5.334], [3.392, 2.081, 8.622], [5.607, 4.732, 5.704], [1.046, 4.128, 11.465], [7.649, 8.38, 6.509], [3.836, 6.4, 8.477], [9.908, 4.815, 6.199], [5.872, 1.86, 6.055], [9.493, 9.865, 11.2], [5.21, 6.528, 7.626], [1.194, 7.828, 10.003], [9.214, 2.158, 11.857], [7.77, 8.082, 8.12], [5.292, 6.934, 11.044], [9.268, 6.733, 9.877], [9.162, 8.438, 5.872], [3.307, 0.58, 7.999], [7.868, 6.79, 9.088], [9.474, 0.583, 12.326], [10.429, 3.176, 12.185], [0.934, 4.253, 6.093], [2.562, 4.083, 12.129], [4.21, 3.451, 8.885], [7.58, 0.999, 9.812], [6.125, 1.31, 13.729], [1.077, 9.246, 9.19], [5.524, 8.285, 13.892], [0.987, 2.714, 5.472], [4.544, 3.423, 10.426], [1.383, 4.032, 7.623], [1.86, 5.415, 5.46], [4.829, 0.07, 7.748], [1.206, 3.341, 10.047], [8.814, 1.973, 10.277], [2.594, 0.757, 6.544], [7.766, 3.491, 6.54], [7.857, 2.773, 12.522], [0.278, 0.039, 5.664], [2.464, 6.873, 5.93], [5.5, 8.004, 12.23], [0.528, 1.597, 7.853], [10.485, 7.125, 10.84], [1.073, 1.298, 6.323], [4.58, 3.413, 20.938], [1.968, 2.344, 19.912], [8.785, 5.295, 20.545], [2.471, 8.64, 24.246], [1.0, 8.643, 22.852], [7.732, 10.112, 20.314], [8.971, 8.652, 22.645], [2.473, 1.638, 24.245], [9.105, 8.578, 20.533], [8.282, 8.011, 18.586], [4.974, 6.853, 21.0], [1.325, 10.392, 24.666], [7.662, 7.021, 20.732], [2.472, 5.136, 24.243], [10.388, 3.39, 23.13], [9.787, 3.378, 20.832], [7.725, 5.142, 24.23], [3.77, 6.889, 24.615], [5.135, 6.891, 23.14], [1.064, 10.283, 18.599], [3.769, 10.39, 24.621], [6.176, 1.969, 16.537], [1.954, 4.829, 19.436], [2.255, 9.181, 17.517], [8.972, 1.641, 22.648], [5.294, 8.687, 19.111], [1.004, 5.139, 22.847], [5.133, 10.391, 23.142], [3.63, 5.245, 20.465], [5.301, 4.74, 16.1], [5.014, 10.458, 21.004], [0.268, 8.56, 19.355], [3.717, 8.645, 22.66], [4.798, 5.308, 18.905], [10.215, 6.786, 21.021], [1.022, 6.733, 17.1], [9.726, 9.863, 17.437], [6.247, 8.642, 22.846], [5.136, 3.39, 23.139], [0.51, 3.35, 19.007], [7.28, 4.901, 19.297], [6.249, 1.639, 22.853], [9.989, 5.231, 18.963], [10.39, 6.891, 23.128], [3.819, 8.701, 20.51], [9.022, 6.894, 24.598], [6.579, 10.389, 24.664], [7.724, 8.642, 24.231], [8.975, 5.143, 22.645], [6.265, 6.758, 19.214], [1.325, 3.391, 24.666], [9.02, 10.394, 24.608], [3.721, 1.638, 22.659], [10.134, 10.358, 21.085], [2.544, 8.4, 15.665], [1.178, 7.627, 14.538], [7.727, 1.64, 24.236], [10.387, 10.394, 23.133], [3.769, 3.386, 24.615], [6.192, 0.096, 19.109], [8.884, 1.398, 20.501], [6.249, 5.142, 22.845], [6.58, 3.394, 24.661], [1.327, 6.888, 24.661], [2.611, 7.152, 20.153], [9.02, 3.392, 24.601], [0.964, 6.669, 19.021], [3.721, 5.137, 22.659], [3.606, 1.579, 20.515], [1.003, 1.642, 22.85], [6.581, 6.893, 24.659], [7.259, 9.868, 17.339], [9.998, 4.397, 14.84], [6.227, 6.796, 17.136], [10.147, 1.479, 19.013], [4.088, 8.776, 14.423], [1.599, 1.305, 17.225], [10.469, 3.444, 17.047], [7.395, 0.503, 15.341], [5.747, 6.752, 14.646], [4.718, 1.491, 18.852], [3.83, 6.81, 16.291], [1.875, 1.294, 15.725], [10.216, 6.554, 15.486], [5.952, 3.362, 18.347], [8.664, 8.065, 16.097], [5.245, 6.298, 16.071], [1.883, 10.418, 15.123], [7.252, 1.915, 19.417], [2.548, 10.222, 20.097], [3.126, 2.102, 15.426], [10.066, 3.09, 15.614], [8.538, 8.914, 17.344], [5.02, 2.837, 15.035], [0.741, 2.172, 15.006], [8.84, 2.215, 15.492]]}, "structure_after_r2SCAN": {"cell_angstrom": [10.5, 10.5, 30.0], "elements": "O O Si O Si O Si O O O O Si O Si O O Si O O O O O O Si O O O O Si O O O Si Si Si O O Si O O Si O Si O O Si Si O O Si O Si Si O Si Si O O O O O O O O O O O Si O O Si Si O O Hf Hf O O O Hf Hf O O O O Hf Hf O Hf O Hf Hf O O O O O O O Hf Hf O O O O O O O O O Hf Hf O O O Hf Hf O O Hf O Hf O O O O Hf O Hf Hf O Hf Hf O O O O O Hf O Hf O O O O O O O O O Gd O O O P Gd Gd O P O O O O P P Gd O O", "tags": "000011001110110101010000001100001000010110110011101011110100011001001010111221221112122122212111212211112111122112121222212221112221122212121221111111111111111111111111", "positions_angstrom": [[2.664, 7.051, 7.55], [5.564, 3.476, 8.022], [6.219, 0.589, 7.052], [2.446, 10.055, 8.962], [4.171, 4.024, 11.815], [8.122, 9.974, 10.303], [6.163, 3.412, 6.521], [1.375, 8.033, 5.517], [6.674, 8.882, 14.301], [6.667, 6.634, 10.168], [9.854, 8.326, 11.764], [8.824, 4.387, 7.339], [4.823, 5.474, 11.838], [6.379, 1.958, 12.378], [7.292, 1.156, 8.164], [0.57, 5.667, 11.426], [5.41, 6.345, 6.028], [4.113, 7.1, 9.914], [6.736, 7.254, 5.718], [0.205, 10.186, 10.148], [0.376, 8.959, 7.769], [8.032, 5.595, 8.019], [9.531, 3.603, 8.58], [0.558, 3.048, 8.602], [3.46, 4.846, 8.6], [6.916, 9.828, 6.317], [5.079, 3.0, 12.745], [6.356, 1.333, 10.855], [0.179, 8.973, 6.171], [4.008, 6.889, 5.334], [3.392, 2.081, 8.622], [5.607, 4.732, 5.704], [1.057, 4.089, 11.455], [7.649, 8.38, 6.509], [3.836, 6.4, 8.477], [9.908, 4.815, 6.199], [5.872, 1.86, 6.055], [9.516, 9.837, 11.19], [5.21, 6.528, 7.626], [1.208, 7.803, 9.978], [9.199, 2.118, 11.858], [7.77, 8.082, 8.12], [5.286, 6.811, 11.033], [9.274, 6.732, 9.875], [9.162, 8.438, 5.872], [3.307, 0.58, 7.999], [7.876, 6.787, 9.088], [9.492, 0.548, 12.312], [10.41, 3.151, 12.136], [0.934, 4.253, 6.093], [2.564, 4.003, 12.141], [4.21, 3.451, 8.885], [7.596, 0.962, 9.8], [6.182, 1.03, 13.67], [1.086, 9.234, 9.189], [5.442, 7.992, 13.879], [0.987, 2.714, 5.472], [4.544, 3.367, 10.42], [1.383, 4.032, 7.623], [1.86, 5.415, 5.46], [4.829, 0.07, 7.748], [1.23, 3.321, 10.032], [8.813, 1.952, 10.272], [2.594, 0.757, 6.544], [7.766, 3.491, 6.54], [7.83, 2.697, 12.534], [0.278, 0.039, 5.664], [2.464, 6.873, 5.93], [5.444, 7.867, 12.224], [0.528, 1.597, 7.853], [10.506, 7.101, 10.832], [1.073, 1.298, 6.323], [4.393, 2.239, 20.752], [1.709, 0.885, 19.717], [8.672, 4.171, 20.483], [2.355, 7.496, 24.159], [0.884, 7.499, 22.766], [7.642, 8.99, 20.325], [8.855, 7.507, 22.558], [2.356, 0.494, 24.158], [9.017, 7.472, 20.414], [8.105, 7.066, 18.465], [4.897, 5.704, 20.934], [1.209, 9.248, 24.58], [7.592, 5.926, 20.56], [2.356, 3.992, 24.156], [10.272, 2.246, 23.043], [9.706, 2.246, 20.801], [7.609, 3.998, 24.143], [3.654, 5.745, 24.529], [5.018, 5.747, 23.053], [0.886, 9.356, 18.649], [3.652, 9.245, 24.534], [6.052, 1.475, 16.504], [1.858, 3.592, 19.431], [2.073, 8.491, 17.413], [8.855, 0.497, 22.561], [5.192, 7.545, 19.074], [0.887, 3.995, 22.76], [5.016, 9.246, 23.056], [3.527, 4.131, 20.375], [4.912, 4.292, 15.488], [4.888, 9.298, 20.964], [0.192, 7.462, 19.274], [3.601, 7.5, 22.573], [4.656, 4.256, 18.786], [10.105, 5.675, 20.962], [0.913, 5.711, 17.155], [9.606, 8.895, 17.454], [6.131, 7.498, 22.76], [5.02, 2.246, 23.053], [0.399, 2.194, 18.87], [7.155, 3.801, 19.254], [6.133, 0.495, 22.766], [9.884, 4.093, 18.961], [10.274, 5.747, 23.042], [3.714, 7.522, 20.463], [8.906, 5.75, 24.511], [6.463, 9.244, 24.578], [7.608, 7.498, 24.145], [8.859, 3.999, 22.558], [6.169, 5.655, 19.068], [1.208, 2.247, 24.58], [8.904, 9.249, 24.521], [3.605, 0.493, 22.572], [10.07, 9.286, 20.958], [2.487, 7.886, 15.554], [1.195, 6.904, 14.534], [7.61, 0.496, 24.149], [10.27, 9.249, 23.046], [3.653, 2.242, 24.529], [6.077, -1.08, 19.153], [8.736, 0.3, 20.472], [6.133, 3.998, 22.759], [6.464, 2.25, 24.574], [1.211, 5.744, 24.574], [2.52, 5.982, 20.084], [8.904, 2.248, 24.514], [0.836, 5.533, 19.03], [3.605, 3.993, 22.573], [3.426, 0.341, 20.418], [0.887, 0.498, 22.764], [6.465, 5.748, 24.573], [7.134, 9.041, 17.327], [10.046, 3.735, 14.755], [6.094, 5.839, 17.005], [9.79, 0.497, 18.859], [4.004, 8.471, 14.404], [1.227, 0.52, 17.224], [10.414, 2.732, 16.967], [7.348, 0.049, 15.416], [5.683, 6.451, 14.553], [4.564, 0.222, 18.798], [3.796, 6.409, 16.205], [1.724, 0.534, 15.781], [10.175, 5.841, 15.46], [5.729, 2.232, 18.545], [8.467, 7.258, 15.984], [5.103, 5.754, 15.835], [1.553, 9.733, 15.051], [7.017, 0.776, 19.568], [2.442, 8.992, 20.114], [3.143, 1.068, 15.726], [10.123, 2.439, 15.504], [8.376, 8.035, 17.266], [4.753, 2.221, 14.972], [0.902, 1.648, 14.967], [8.951, 1.535, 15.284]]}, "run_times": ["melt and quench of 2 cells with the learned potential PET-MAD, 64 runs (168 atoms): 2,026 to 5,715 s each on 4 vCPUs (AMD EPYC, Intel Xeon).", "r²SCAN relaxation in VASP, 127 runs (168 atoms): 1,042 to 12,945 s each on 16 vCPUs (AMD EPYC, Intel Xeon).", "HSE06 single point in VASP, 4 runs (168 atoms): 2,112 to 3,821 s each on 16 vCPUs (AMD EPYC)."]}